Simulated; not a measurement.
{"formula": "MnFe2Ga3", "space_group": "Cmmm", "property": "relaxed structure and formation energy", "method": {"name": "r²SCAN", "program": "dft", "known_error": "On magnetic metals in our tests, it missed measured formation enthalpies by 0.08 eV per atom and volumes by 2% on average. Its competing phases and elements may have used one too. Put on one zero, their energies agreed within 0.13 meV per atom in nine of ten, but about one magnetic run in fifty ended in another state."}, "notes": ["A learned potential took the relaxation's first steps, and DFT finished it. No distortion of lower symmetry was looked for, except any that an order of spins or orbitals brings, so the crystal may be unstable against one.", "The hull is built from a list of measured and predicted phases of these elements, in the same method. Most of those were relaxed by a learned potential and then loosely by DFT, which in a few left the potential's cell as it was.", "In our tests the cohesive energies of 22 transition metals missed by 0.4 eV per atom on average, and a compound carries its elements' errors in proportion.", "The states at the Fermi level are averaged over about 0.1 eV.", "A label such as Ga1 counts that element's sites, in the structure's order.", "The formation energy is relative to antiferromagnetic δ-Mn (lower in r²SCAN than its usual form), ferromagnetic bcc Fe and α-Ga.", "Our list of phases has no other structure of this formula, so none was compared.", "r²SCAN puts the magnetic metals Cr, Fe and Co too low in energy beside many of their compounds, so one that has been made can seem unstable, most of all where that element is among its competing phases. In our tests, the formation energies of CoSb, Co₂P, Zr₂Co, HfCo₂, FeGe, FeSi and Cr₃Si lay about 0.1 to 0.2 eV per atom above measured ones, but those of Pt's alloys with Cr or Fe (CrPt₃, FePt, FePt₃ and Fe₃Pt) lay about as far below.", "r²SCAN can give a metal moments that are too large, or that the real one lacks, and can choose the wrong order."], "structure": {"cell": {"a": 3.744, "b": 11.332, "c": 3.743}, "sites": [["Mn", "2a", 0, 0, 0], ["Fe", "4i", 0, 0.3296, 0], ["Ga", "2c", 0.5, 0, 0.5], ["Ga", "4j", 0, 0.167, 0.5]], "relaxed_in": "r²SCAN", "before_relaxation": {"source": "a calculated one from the Alexandria database", "space_group": "Cmmm", "cell": {"a": 3.736, "b": 11.277, "c": 3.687}, "sites": [["Mn", "2a", 0, 0, 0], ["Fe", "4i", 0, 0.3307, 0], ["Ga", "2c", 0.5, 0, 0.5], ["Ga", "4j", 0, 0.1675, 0.5]]}}, "values": {"formation_energy_eV_per_atom": -0.154, "energy_above_hull_meV_per_atom": 9, "cohesive_energy_eV_per_atom": 3.67, "band_gap_eV": 0.0, "states_at_fermi_level_per_eV_per_atom": 0.43, "unenhanced_sommerfeld_coefficient_mJ_per_K2_per_mol_of_atoms": 1.01, "density_g_per_cm3": 7.86, "volume_Å3_per_atom": 13.24, "magnetic_order": "antiferromagnetic", "kind_of_order_is_decided_in_this_method": true, "net_moment_μB_per_formula_unit": 0.0, "dimensions_of_bonding": 3, "is_polar": false, "nearest_neighbours_Å": {"Fe–Fe": 2.6, "Fe–Ga": 2.63, "Mn–Ga": 2.65}, "neighbours": {"Mn": "8 Ga (4 at 2.65 and 4 at 2.66 Å) and 4 Fe at 2.69 Å [cuboctahedron]", "Fe": "2 Fe at 2.60 Å, 8 Ga (2 at 2.63, 4 at 2.65 and 2 at 2.69 Å) and 2 Mn at 2.69 Å [cuboctahedron]", "Ga1": "4 Mn at 2.65 Å, 4 Ga at 2.66 Å and 4 Fe at 2.69 Å [cuboctahedron]", "Ga2": "6 Fe (2 at 2.63 and 4 at 2.65 Å), 4 Ga (2 at 2.65 and 2 at 2.66 Å) and 2 Mn at 2.66 Å [cuboctahedron]"}, "shortest_distances_of_other_pairs_Å": {"Mn–Mn": 3.74}, "lowest_mixture_of_other_formulas": [{"formula": "MnFe6Ga6", "space_group": "Immm", "share_of_atoms": 0.667, "formation_energy_eV_per_atom": -0.147, "structure_is_from": "Alexandria"}, {"formula": "MnGa", "space_group": "P4/mmm", "share_of_atoms": 0.231, "formation_energy_eV_per_atom": -0.236, "structure_is_from": "the Materials Project"}, {"formula": "FeGa3", "space_group": "P4_2/mnm", "share_of_atoms": 0.103, "formation_energy_eV_per_atom": -0.103, "structure_is_from": "the Materials Project"}], "energy_above_that_mixture_meV_per_atom": 9}, "run_times": {"relaxation_and_ground_state": ["The learned potential PET-OMat, first guess at the structure, which DFT may not use (6 atoms): 7 s on 4 vCPUs (Intel Xeon).", "r²SCAN single point, 17 runs (spin-polarised): from 6 s (6 atoms, 120 k-points) to 42 s (12 atoms, 600 k-points) on 4 vCPUs, summing to 5.6 min.", "r²SCAN relaxation, 4 runs (spin-polarised): from 28 s (6 atoms, 480 k-points, 7 steps) to 89 s (12 atoms, 240 k-points, 7 steps) on 4 vCPUs (Intel Xeon), summing to 3.6 min.", "r²SCAN single point with band energies (12 atoms, 600 k-points, bands at 235 k-points, spin-polarised): 55 s on 16 vCPUs (Intel Xeon).", "Together these used 52 vCPU-minutes."]}}